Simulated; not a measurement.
{"formula": "HfTaN", "space_group": "C2/m", "property": "optical response and colour of a metal", "method": {"name": "r²SCAN", "program": "dft", "known_error": "In our tests on 21 metals, its reflectance near 633 nm missed the measured one by 4 percentage points in the median, but by 19 to 28 in copper, TiN and AuAl₂, and in an earlier test by 38 in VN."}, "notes": ["The spectrum is that of independent particles, without local fields or spin–orbit coupling. The free electrons' damping isn't calculated, but taken as 0.1 eV. The transitions between bands are smeared by 0.1 eV, and their lifetimes, which would smooth peaks and dips, are left out.", "A reflectance is a flat surface's at normal incidence, and the colour is that of its mirror reflection in daylight. They and ε are means over polarisations. The film is free-standing and has that mean ε, and the sunlight is AM1.5G. The sphere is far smaller than the wavelength, and a value for a range is a mean over photon energy.", "The lowest plasmon is taken as the first energy at which ε₁ rises through zero with an ε₂ under 2, or under 5 if that zero is sharp. The strongest peak of energy loss can lie far higher. Over 8 eV ε₁ often grazes zero, so the plasmon can be many eV wide, and another zero could have counted. Its energy hasn't been tested against measurement."], "caution": "The crystal's structure or ground state is in some doubt; see the notes after the results.", "structure": {"cell": {"a": 11.385, "b": 3.132, "c": 5.452, "beta": 118.33}, "sites": [["Hf", "4i", 0.1214, 0, 0.4534], ["Ta", "4i", 0.3763, 0, 0.0412], ["N", "4i", 0.2496, 0, 0.2441]], "relaxed_in": "r²SCAN", "starting_structure": "a calculated one from the Alexandria database"}, "values": {"unscreened_plasma_energy_of_free_electrons_eV": 3.5, "least_unscreened_plasma_energy_over_polarisations_eV": 2.92, "polarisation_of_plasmon_and_onset": "in the direction in which the crystal conducts best", "lowest_plasmon_eV": 20.17, "interband_onset_eV": null, "reflectance_percent": {"450 nm": 48, "550 nm": 51, "633 nm": 53, "650 nm": 54}, "permittivity_at_633_nm": {"ε1": 0.64, "ε2": 19}, "interband_ε2": {"0.5 eV": 45, "0.75 eV": 37, "1 eV": 36, "1.25 eV": 33, "1.5 eV": 28, "2 eV": 19, "3 eV": 13, "5 eV": 8.5}, "colour_CIELAB": {"L*": 77, "a*": 0, "b*": 4, "C*": 4}, "sunlight_absorbed_by_an_opaque_piece_percent": 45, "daylight_through_a_10_nm_film_percent": 25, "width_of_hyperbolic_range_eV": 0.0, "absorption_of_a_small_sphere_in_water_um2_per_um3": {"400 to 700 nm": 16, "700 to 1350 nm": 4.7}, "mean_interband_ε2_from_800_to_2500_nm": 35}, "ground_state": {"method": "r²SCAN", "program": "dft", "energy_above_hull_meV_per_atom": 76, "magnetic_order": "none"}, "notes_on_the_results": {"notes": ["The free electrons' plasma energy is 3.50 eV (4.2 at 5° from a, 3.3 nearly perpendicular to the ab plane and 2.9 along b). The plasmon is given for light polarised in the direction in which the crystal conducts best. That polarisation's ε₁ first rises through zero at 0.79 eV, but with an ε₂ of 39 that is too damped to count as a plasmon. The lowest zero that is sharp, or has little loss, is the plasmon at 20.17 eV.", "Up to 8 eV, the mean ε₂ of the transitions between bands has a local peak of 46 at 0.5 eV. For light polarised in the direction in which the crystal conducts best, the ε₂ of the transitions between bands is already over 1 at 0.3 eV, the lowest energy that is looked at, so no onset is given. A clear window, in which it stays under 1 just above the plasmon, is looked for only where the plasmon lies under 5 eV.", "At 633 nm, by axis, ε is −4.0 + 19i nearly perpendicular to the bc plane, 2.2 + 20i along b and 3.7 + 19i at 6° from c. Depending on the polarisation, the reflectance runs from 50 to 57%, a contrast of 7 points.", "The absorption of a small sphere of it in water has no strong, clear peak between 0.5 and 5 eV, but rises to 47 μm² per μm³ by 5 eV. The sphere's plasmon needs ε₁ near −3.5 and a small ε₂.", "From 1.29 eV to 4.15 eV, ε₁ is negative for one polarisation and positive for another, and that is the widest of several such stretches. But to count as hyperbolic it has to be larger in size than ε₂ in both, and no such range is 0.05 eV wide. Within that stretch it comes nearest at 1.98 eV, where ε is −3.7 + 19i nearly perpendicular to the bc plane and 3.8 + 19i at 6° from c.", "The remaining notes are on the crystal's structure and ground state.", "Another structure of this formula, one from Alexandria in space group P4/nmm, lies 28 meV per atom below the crystal."]}, "run_times": {"this_property": ["r²SCAN single point with independent-particle optics (6 atoms, 768 k-points, 384-point k-mesh for the optics, 92 bands, k·p interpolation between the k-points): 88 s on 4 vCPUs (AMD EPYC)."]}}